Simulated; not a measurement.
{"formula": "YAgSn2S4", "space_group": "P2/m", "property": "band gap under pressure", "method": {"name": "r²SCAN, from cells of slightly less and more volume with the shape and atoms relaxed, at 0 K", "program": "dft", "known_error": "In our tests of r²SCAN on nine mostly stiff crystals without moments, the gap's dE/d ln V was on average 1.0 eV from the measured one and its dE/dP 7 meV per GPa, though a soft crystal's error per GPa can be many times that."}, "notes": ["The slopes leave out spin–orbit coupling, which can change them.", "The remaining notes are on the crystal's structure and ground state.", "r²SCAN puts Cu's and Ag's filled d levels too high, so such a compound's gap is typically 0.6 to 1.1 eV too narrow, and can close."], "caution": "Some of these results are doubtful; see the notes after them.", "values": {"gap_slope_with_pressure_meV_per_GPa": -32.8, "gap_slope_with_log_volume_eV": 2.15, "least_direct_gap_slope_with_log_volume_eV": null, "hydrostatic_bulk_modulus_GPa": 65.7}, "structure": {"cell": {"a": 6.853, "b": 4.02, "c": 7.111, "beta": 109.16}, "sites": [["Ag", "1a", 0, 0, 0], ["Y", "1e", 0.5, 0.5, 0], ["Sn", "1f", 0, 0.5, 0.5], ["Sn", "1g", 0.5, 0, 0.5], ["S", "2m", 0.2632, 0, 0.7649], ["S", "2n", 0.2519, 0.5, 0.2365]], "relaxed_in": "r²SCAN", "starting_structure": "a calculated one from the Alexandria database"}, "ground_state": {"method": "r²SCAN", "program": "dft", "energy_above_hull_meV_per_atom": 119, "band_gap_eV": 0.77, "band_gap_with_spin_orbit_eV": 0.74, "magnetic_order": "none"}, "notes_on_the_results": {"notes": ["With 2% less and more volume (steps of 0.02 in ln V), and the shape and atoms relaxed, the pressure changes by +1.37 and −1.26 GPa, which is a bulk modulus of 65.7 GPa. Each 1% of volume changes a by 0.44%, b by 0.34% and c by 0.22%, and the angles too.", "The r²SCAN gap changes by −47 meV when squeezed and by +39 meV when stretched, so dE/d ln V is 2.15 eV and dE/dP is −32.8 meV per GPa.", "The least direct gap changes by −58 meV when squeezed and by +48 meV when stretched. Those make no single slope. The squeezed side alone gives a dE/d ln V of 2.92 eV and the stretched side 2.40, and neither counts as a result."]}, "run_times": {"this_property": ["r²SCAN relaxation in a fixed cell, 7 runs (8 atoms, 224 k-points): from 7 s (1 step) to 10 s (3 steps) on 16 vCPUs (AMD EPYC), summing to 62 s.", "r²SCAN single point with band energies, 3 runs (8 atoms, 120 k-points): from 10 s (bands at 58 k-points) to 11 s (bands at 56 k-points) on 4 vCPUs (AMD EPYC), summing to 32 s.", "Together these used 19 vCPU-minutes."]}}